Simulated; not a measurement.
{"formula": "Na2Co(NO3)4", "space_group": "P2_1/c", "property": "refractive index and optical absorption", "method": {"name": "r²SCAN+U by independent particles, moved to HSE06's gap, without excitons, local fields, phonons or spin–orbit coupling", "program": "dft", "known_error": "We have no test on magnets, and in our tests on 54 other crystals with direct gaps over 1.2 eV, it missed the refractive index measured below the gap by 3% on average."}, "notes": ["In a magnet one shift for all transitions is crude, and those within an ion's own shell, which colour many such crystals, are missing.", "The nitrate ion also absorbs light near 4.1 eV, by an excitation within the ion, which a band gap leaves out (in water at 303 nm: Holliman et al., 2017, Sci. Rep. 7, 11105).", "The onsets share the error of HSE06's gap. In our tests on 44 magnetic insulators of 3d metals, HSE06 missed the measured gap, mostly an edge of absorption, by 0.7 eV on average, and was usually too wide.", "The remaining notes are on the crystal's structure and ground state.", "In our tests on oxides, the gap in r²SCAN with a U missed measured ones by 0.5 eV on average, and was about as often too wide as too narrow.", "r²SCAN+U can choose the wrong magnetic order, or give one to a crystal that really has none."], "caution": "The crystal's structure or ground state is in some doubt; see the notes after the results.", "values": {"refractive_index_at_long_wavelengths": 1.61, "electronic_permittivity": 2.58, "refractive_index_at_589_nm": 1.63, "refractive_index_at_589_nm_by_polarisation": {"along b": 1.62, "at 12° from c": 1.63, "at 28° from a": 1.64}, "birefringence_at_long_wavelengths": 0.025, "birefringence_at_589_nm": 0.026, "abbe_number": 34, "onset_of_direct_absorption_at_1_per_μm_eV": 5.29, "onset_above_band_gap_eV": 0.22, "onset_of_direct_absorption_at_10_per_μm_eV": 5.51, "direct_absorption_at_589_nm_per_μm": 0, "efficiency_of_an_ideal_solar_cell_0.5_μm_thick_by_direct_absorption_percent": 0.0}, "structure": {"cell": {"a": 10.651, "b": 7.686, "c": 15.487, "beta": 130.52}, "sites": [["Na", "4e", 0.1326, 0.1732, 0.1725], ["Na", "4e", 0.3332, 0.6605, 0.337], ["Co", "4e", 0.2719, 0.557, 0.0286], ["N", "4e", 0.0525, 0.0439, 0.3118], ["N", "4e", 0.1797, 0.721, 0.6101], ["N", "4e", 0.3439, 0.2307, 0.0944], ["N", "4e", 0.4729, 0.2309, 0.9039], ["O", "4e", 0.029, 0.5273, 0.8749], ["O", "4e", 0.0644, 0.6004, 0.2831], ["O", "4e", 0.1248, 0.6771, 0.5142], ["O", "4e", 0.1607, 0.6364, 0.6686], ["O", "4e", 0.1979, 0.0543, 0.3508], ["O", "4e", 0.2087, 0.2186, 0.5648], ["O", "4e", 0.263, 0.637, 0.1508], ["O", "4e", 0.3812, 0.1291, 0.9008], ["O", "4e", 0.3961, 0.0828, 0.1241], ["O", "4e", 0.3837, 0.7356, 0.0006], ["O", "4e", 0.4287, 0.153, 0.592], ["O", "4e", 0.4336, 0.1936, 0.3184]], "relaxed_in": "r²SCAN+U (U = 2.3 eV on Co)", "starting_structure": "a calculated one from the Materials Project"}, "ground_state": {"method": "r²SCAN+U", "program": "dft", "energy_above_hull_meV_per_atom": 0, "magnetic_order": "ferromagnetic", "kind_of_order_is_decided_in_this_method": false}, "notes_on_the_results": {"notes": ["Every transition is moved up by 1.30 eV, which makes the least direct gap 5.08 eV, as in HSE06. That is also its band gap.", "The transition across r²SCAN+U's least direct gap, at Γ, is weak: its Kane energy 2|p|²/m is 0.01 eV, as a mean over polarisations. That is summed over the 2 transitions within about 0.03 eV of the lowest. The first transition at that point whose mean Kane energy is 1 eV or more lies 1.46 eV higher.", "The polarisations' onsets lie close together: their spread, from where one reaches 1 per μm to where all do, is 0.06 eV.", "Up to 12 eV, the mean ε₂, smoothed by 0.1 eV, has peaks of 0.98 at 6.0 eV, 6.6 at 6.9 eV and 0.38 at 8.9 eV.", "The remaining notes are on the crystal's structure and ground state.", "The magnetic order is undecided, since the lowest states are too close to rank with confidence."]}, "run_times": {"this_property": ["HSE06 single point (76 atoms, 9 k-points, spin-polarised): 1.8 min on 32 vCPUs (Intel Xeon).", "r²SCAN+U single point with independent-particle optics (76 atoms, 48 k-points, 24-point k-mesh for the optics, 492 bands, k·p interpolation between the k-points, spin-polarised): 8.3 min on 16 vCPUs (Intel Xeon).", "r²SCAN+U single point with independent-particle optics (76 atoms, 48 k-points, 1 k-point for the optics, 145 empty bands, spin-polarised): 11 min on 16 vCPUs (Intel Xeon).", "Together these used 6.2 vCPU-hours."]}}